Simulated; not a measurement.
{"formula": "Ba3Ag4Sn4", "space_group": "Immm", "property": "plasma frequency and Fermi velocity", "method": {"name": "r²SCAN", "program": "The DFT code and BoltzTraP2 26.3.1", "known_error": "In our tests on 28 metals, its plasma frequencies missed the measured ones by 13% in the median and were mostly too high, most of all in the magnets Fe and FeSn, at 1.7 and 2.6 times the measured."}, "notes": ["BoltzTraP2 interpolated the bands from 850 irreducible k-points. The sums over the Fermi surface are at 300 K, without spin–orbit coupling. The plasma frequency is Drude's, unscreened. All electrons are taken to have one mean free path λ, which isn't calculated. Correlations that make electrons heavier are left out."], "values": {"plasma_frequency_eV": 3.32, "rms_fermi_velocity_1e5_m_per_s": 5.2, "resistivity_times_mean_free_path_1e-16_ohm_m2": 23.9, "lowest_plasma_frequency_eV": 2.84, "highest_plasma_frequency_eV": 3.69, "resistivity_times_mean_free_path_along_best_axis_1e-16_ohm_m2": 20.0, "resistivity_times_mean_free_path_along_worst_axis_1e-16_ohm_m2": 37.7}, "structure": {"cell": {"a": 4.872, "b": 4.876, "c": 27.849}, "sites": [["Ba", "2a", 0, 0, 0], ["Ba", "4j", 0.5, 0, 0.348], ["Ag", "4i", 0, 0, 0.2496], ["Ag", "4j", 0.5, 0, 0.0986], ["Sn", "4i", 0, 0, 0.4489], ["Sn", "4j", 0.5, 0, 0.1987]], "relaxed_in": "r²SCAN", "starting_structure": "a calculated one from the Alexandria database"}, "ground_state": {"method": "r²SCAN", "program": "dft", "energy_above_hull_meV_per_atom": 22, "magnetic_order": "none"}, "notes_on_the_results": {"notes": ["The plasma frequency is 3.69 eV along b, 3.39 along a and 2.84 along c, with a root mean square of 3.32. On their own k-mesh, these sums have 0.47 states per eV and atom at the Fermi level.", "The resistivity times λ is 20.0 × 10⁻¹⁶ Ω m² along b, 20.6 along a and 37.7 along c, with a harmonic mean of 23.9."]}, "run_times": {"this_property": ["r²SCAN single point with band energies, 7 runs (11 atoms, 128 k-points): from 13 s (bands at 57 k-points) to 45 s (bands at 850 k-points) on 16 vCPUs (AMD EPYC), summing to 3.6 min.", "BoltzTraP2, band interpolation and Boltzmann transport, 4 runs (11 atoms, 8 bands): from 3 s (57 irreducible k-points) to 7 s (850 irreducible k-points) on 4 vCPUs (AMD EPYC), summing to 18 s.", "Together these used 60 vCPU-minutes."]}}